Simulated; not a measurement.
{"series": "The ions of ZrH₄₋ₙClₙ, in the gas", "what_changes": "the number of H ligands that Cl replaces, n", "about": "These values are gathered from the members' own records, and the series may have further members that aren't given here. A pair of members is compared in the methods that have both. The methods disagree on it if two put it in opposite orders, each by more than any stated margin, and it's otherwise too close to tell if one is within that margin. Signs are counted likewise. A percentage is null where the mean size is within the margin. Agreement between methods doesn't show that they're right.", "quantities": [{"quantity": "the vertical ionisation energy, in eV", "methods_and_checks": ["Single points in PySCF, in a triple-zeta basis with diffuse functions (quadruple zeta for CCSD(T)), on ωB97X-D3(BJ) structures, with a shared spin–orbit shift and, unless the value is vertical, zero-point energy. A member may never have been made. The check that follows covers only the members that are marked as within it. On 24 measured vertical ionisation energies of transition metals' compounds (d⁰ and d¹⁰ halides and oxides, metallocenes and two carbonyls), ωB97M-V is off by a mean of 0.22 eV (2.3%), which passes the limit of 5% that was set beforehand, as do its trends."], "members": [{"member": "ZrH4", "ωB97M-V": 10.98, "PBE0-D3(BJ)": 10.7, "r²SCAN-D4": 10.56, "B2GP-PLYP-D3(BJ)": 10.98, "CCSD(T)": 11.02}, {"member": "ZrH3Cl", "ωB97M-V": 11.12, "PBE0-D3(BJ)": 10.8, "r²SCAN-D4": 10.62, "B2GP-PLYP-D3(BJ)": 11.06, "CCSD(T)": 11.07}, {"member": "ZrH2Cl2", "ωB97M-V": 11.26, "PBE0-D3(BJ)": 10.92, "r²SCAN-D4": 10.72, "B2GP-PLYP-D3(BJ)": 11.1, "CCSD(T)": 11.19}, {"member": "ZrHCl3", "ωB97M-V": 11.57, "PBE0-D3(BJ)": 11.22, "r²SCAN-D4": 11.05, "B2GP-PLYP-D3(BJ)": 11.28, "CCSD(T)": 11.4}, {"member": "ZrCl4", "note": "It's within the check.", "ωB97M-V": 11.99, "PBE0-D3(BJ)": 11.48, "r²SCAN-D4": 11.17, "B2GP-PLYP-D3(BJ)": 11.8, "CCSD(T)": 12.01}], "agreement": {"margin": 0.05, "all methods": {"on_each_member's_sign": {"agree": 5, "disagree": 0}, "on_each_pair's_order": {"agree": 8, "disagree": 0, "too_close_to_tell": 2}}, "PBE0-D3(BJ) against ωB97M-V": {"on_each_member's_sign": {"agree": 5, "disagree": 0}, "on_each_pair's_order": {"agree": 10, "disagree": 0}, "mean_difference": -0.36, "mean_absolute_difference_as_percent_of_the_mean_size": 3.2, "mean_absolute_difference_in_changes_between_members_as_percent_of_their_mean_size": 19.8}, "r²SCAN-D4 against ωB97M-V": {"on_each_member's_sign": {"agree": 5, "disagree": 0}, "on_each_pair's_order": {"agree": 10, "disagree": 0}, "mean_difference": -0.56, "mean_absolute_difference_as_percent_of_the_mean_size": 4.9, "mean_absolute_difference_in_changes_between_members_as_percent_of_their_mean_size": 34.0}, "B2GP-PLYP-D3(BJ) against ωB97M-V": {"on_each_member's_sign": {"agree": 5, "disagree": 0}, "on_each_pair's_order": {"agree": 9, "disagree": 0, "too_close_to_tell": 1}, "mean_difference": -0.14, "mean_absolute_difference_as_percent_of_the_mean_size": 1.2, "mean_absolute_difference_in_changes_between_members_as_percent_of_their_mean_size": 28.7}, "CCSD(T) against ωB97M-V": {"on_each_member's_sign": {"agree": 5, "disagree": 0}, "on_each_pair's_order": {"agree": 9, "disagree": 0, "too_close_to_tell": 1}, "mean_difference": -0.046, "mean_absolute_difference_as_percent_of_the_mean_size": 0.6, "mean_absolute_difference_in_changes_between_members_as_percent_of_their_mean_size": 20.6}}}, {"quantity": "the adiabatic ionisation energy, in eV", "methods_and_checks": ["Single points in PySCF, in a triple-zeta basis with diffuse functions (quadruple zeta for CCSD(T)), on ωB97X-D3(BJ) structures, with a shared spin–orbit shift and, unless the value is vertical, zero-point energy. A member may never have been made. Each ion has the lowest form that any start reached. Other isomers weren't searched for, and may lie lower. The check that follows covers only the members that are marked as within it. On 23 measured adiabatic ionisation energies of transition metals' compounds (small oxides, carbonyls, Cp compounds and three monofluorides), ωB97M-V is off by a mean of 0.22 eV (2.9%), which passes the limit of 5% that was set beforehand, as do its trends."], "members": [{"member": "ZrH4", "note": "ZrH4⁺ has 1 new H–H contact at a bonding distance (0.82 Å). So this value isn't comparable with an intact ion's.", "ωB97M-V": 8.24, "PBE0-D3(BJ)": 8.09, "r²SCAN-D4": 8.18, "B2GP-PLYP-D3(BJ)": 8.27, "CCSD(T)": 8.33}, {"member": "ZrH3Cl", "note": "ZrH3Cl⁺ has 1 new H–H contact at a bonding distance (0.78 Å). So this value isn't comparable with an intact ion's.", "ωB97M-V": 8.29, "PBE0-D3(BJ)": 8.19, "r²SCAN-D4": 8.2, "B2GP-PLYP-D3(BJ)": 8.27, "CCSD(T)": 8.35}, {"member": "ZrH2Cl2", "note": "ZrH2Cl2⁺ has 1 new H–H contact at a bonding distance (0.78 Å). So this value isn't comparable with an intact ion's.", "ωB97M-V": 8.42, "PBE0-D3(BJ)": 8.31, "r²SCAN-D4": 8.3, "B2GP-PLYP-D3(BJ)": 8.38, "CCSD(T)": 8.48}, {"member": "ZrHCl3", "note": "ZrHCl3⁺ has 1 stretched or broken Zr–H bond (3.16 Å) and 1 new Cl–H contact at a bonding distance (1.29 Å). So this value isn't comparable with an intact ion's.", "ωB97M-V": 9.84, "PBE0-D3(BJ)": 9.78, "r²SCAN-D4": 9.86, "B2GP-PLYP-D3(BJ)": 9.92, "CCSD(T)": 9.97}, {"member": "ZrCl4", "ωB97M-V": 11.3, "PBE0-D3(BJ)": 11.11, "r²SCAN-D4": 11.08, "B2GP-PLYP-D3(BJ)": 11.29, "CCSD(T)": 11.4}], "agreement": {"margin": 0.05, "all methods": {"on_each_member's_sign": {"agree": 5, "disagree": 0}, "on_each_pair's_order": {"agree": 9, "disagree": 0, "too_close_to_tell": 1}}, "PBE0-D3(BJ) against ωB97M-V": {"on_each_member's_sign": {"agree": 5, "disagree": 0}, "on_each_pair's_order": {"agree": 9, "disagree": 0, "too_close_to_tell": 1}, "mean_difference": -0.122, "mean_absolute_difference_as_percent_of_the_mean_size": 1.3, "mean_absolute_difference_in_changes_between_members_as_percent_of_their_mean_size": 4.0}, "r²SCAN-D4 against ωB97M-V": {"on_each_member's_sign": {"agree": 5, "disagree": 0}, "on_each_pair's_order": {"agree": 9, "disagree": 0, "too_close_to_tell": 1}, "mean_difference": -0.094, "mean_absolute_difference_as_percent_of_the_mean_size": 1.1, "mean_absolute_difference_in_changes_between_members_as_percent_of_their_mean_size": 7.0}, "B2GP-PLYP-D3(BJ) against ωB97M-V": {"on_each_member's_sign": {"agree": 5, "disagree": 0}, "on_each_pair's_order": {"agree": 9, "disagree": 0, "too_close_to_tell": 1}, "mean_difference": 0.008, "mean_absolute_difference_as_percent_of_the_mean_size": 0.4, "mean_absolute_difference_in_changes_between_members_as_percent_of_their_mean_size": 3.8}, "CCSD(T) against ωB97M-V": {"on_each_member's_sign": {"agree": 5, "disagree": 0}, "on_each_pair's_order": {"agree": 9, "disagree": 0, "too_close_to_tell": 1}, "mean_difference": 0.088, "mean_absolute_difference_as_percent_of_the_mean_size": 1.0, "mean_absolute_difference_in_changes_between_members_as_percent_of_their_mean_size": 2.3}}}, {"quantity": "the adiabatic electron affinity, in eV", "methods_and_checks": ["Single points in PySCF, in a triple-zeta basis with diffuse functions (quadruple zeta for CCSD(T)), on ωB97X-D3(BJ) structures, with a shared spin–orbit shift and, unless the value is vertical, zero-point energy. A member may never have been made. Each ion has the lowest form that any start reached. Other isomers weren't searched for, and may lie lower. The check that follows covers only the members that are marked as within it. On 36 measured adiabatic electron affinities of transition metals' compounds (mostly oxides and carbonyls, with only two halides), ωB97M-V is off by a mean of 0.20 eV (9.8%), which passes the limit of 12% that was set beforehand, as do its trends."], "members": [{"member": "ZrH4", "note": "It's within the check.", "ωB97M-V": 0.99, "PBE0-D3(BJ)": 0.95, "r²SCAN-D4": 0.97, "B2GP-PLYP-D3(BJ)": 0.87, "CCSD(T)": 0.94}, {"member": "ZrH3Cl", "ωB97M-V": 1.2, "PBE0-D3(BJ)": 1.16, "r²SCAN-D4": 1.16, "B2GP-PLYP-D3(BJ)": 1.09, "CCSD(T)": 1.15}, {"member": "ZrH2Cl2", "ωB97M-V": 1.45, "PBE0-D3(BJ)": 1.39, "r²SCAN-D4": 1.37, "B2GP-PLYP-D3(BJ)": 1.32, "CCSD(T)": 1.38}, {"member": "ZrHCl3", "ωB97M-V": 1.54, "PBE0-D3(BJ)": 1.46, "r²SCAN-D4": 1.42, "B2GP-PLYP-D3(BJ)": 1.4, "CCSD(T)": 1.44}, {"member": "ZrCl4", "ωB97M-V": 1.69, "PBE0-D3(BJ)": 1.58, "r²SCAN-D4": 1.51, "B2GP-PLYP-D3(BJ)": 1.53, "CCSD(T)": 1.57}], "agreement": {"margin": 0.05, "all methods": {"on_each_member's_sign": {"agree": 5, "disagree": 0}, "on_each_pair's_order": {"agree": 9, "disagree": 0, "too_close_to_tell": 1}}, "PBE0-D3(BJ) against ωB97M-V": {"on_each_member's_sign": {"agree": 5, "disagree": 0}, "on_each_pair's_order": {"agree": 10, "disagree": 0}, "mean_difference": -0.066, "mean_absolute_difference_as_percent_of_the_mean_size": 4.8, "mean_absolute_difference_in_changes_between_members_as_percent_of_their_mean_size": 10.3}, "r²SCAN-D4 against ωB97M-V": {"on_each_member's_sign": {"agree": 5, "disagree": 0}, "on_each_pair's_order": {"agree": 9, "disagree": 0, "too_close_to_tell": 1}, "mean_difference": -0.088, "mean_absolute_difference_as_percent_of_the_mean_size": 6.4, "mean_absolute_difference_in_changes_between_members_as_percent_of_their_mean_size": 23.0}, "B2GP-PLYP-D3(BJ) against ωB97M-V": {"on_each_member's_sign": {"agree": 5, "disagree": 0}, "on_each_pair's_order": {"agree": 10, "disagree": 0}, "mean_difference": -0.132, "mean_absolute_difference_as_percent_of_the_mean_size": 9.6, "mean_absolute_difference_in_changes_between_members_as_percent_of_their_mean_size": 6.9}, "CCSD(T) against ωB97M-V": {"on_each_member's_sign": {"agree": 5, "disagree": 0}, "on_each_pair's_order": {"agree": 10, "disagree": 0}, "mean_difference": -0.078, "mean_absolute_difference_as_percent_of_the_mean_size": 5.7, "mean_absolute_difference_in_changes_between_members_as_percent_of_their_mean_size": 10.9}}}, {"quantity": "the peak of the total cross section for ionisation by electrons, in Å²", "methods_and_checks": ["The binary-encounter-Bethe (BEB) model, on PySCF's Hartree–Fock orbitals with its threshold moved to DFT's ionisation energy, or on G₀W₀'s levels from ωB97X-D3(BJ). Both have core potentials beyond Ne. On 1 measured peak cross section of a transition metal's compound, BEB on Hartree–Fock's levels is off by 0.30 Å² (2.0%), but that is too few to judge."], "members": [{"member": "ZrH4", "BEB on Hartree–Fock's levels": 7.1, "BEB on G₀W₀'s levels": 7.16}, {"member": "ZrH3Cl", "BEB on Hartree–Fock's levels": 9.0, "BEB on G₀W₀'s levels": 9.64}, {"member": "ZrH2Cl2", "BEB on Hartree–Fock's levels": 10.9, "BEB on G₀W₀'s levels": 12.1}, {"member": "ZrHCl3", "BEB on Hartree–Fock's levels": 13.0, "BEB on G₀W₀'s levels": 14.7}, {"member": "ZrCl4", "BEB on Hartree–Fock's levels": 15.4, "BEB on G₀W₀'s levels": 17.3}], "agreement": {"BEB on G₀W₀'s levels against BEB on Hartree–Fock's levels": {"on_each_member's_sign": {"agree": 5, "disagree": 0}, "on_each_pair's_order": {"agree": 10, "disagree": 0}, "mean_difference": 1.1, "mean_absolute_difference_as_percent_of_the_mean_size": 9.9, "mean_absolute_difference_in_changes_between_members_as_percent_of_their_mean_size": 23.0}}}, {"quantity": "the mean static electronic polarisability, in Å³", "methods_and_checks": ["ωB97M-V without its VV10 term, in PySCF, with all electrons in x2c-TZVPPall and diffuse functions. The polarisability is the electronic part alone, from the dipole in small static fields. The check that follows covers only the members that are marked as within it. On 16 measured polarisabilities (of hydrides, halides, three metallocenes and OsO4), ωB97M-V is off by a mean of 0.31 Å³ (3.6%), which passes the limit of 6% that was set beforehand, as do its trends."], "members": [{"member": "ZrH4", "ωB97M-V": 7.71}, {"member": "ZrH3Cl", "ωB97M-V": 9.29}, {"member": "ZrH2Cl2", "ωB97M-V": 10.9}, {"member": "ZrHCl3", "ωB97M-V": 12.6}, {"member": "ZrCl4", "ωB97M-V": 14.3}]}]}